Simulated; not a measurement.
{"formula": "Ca2Sn3O8", "space_group": "C2/m", "property": "effective masses", "method": {"name": "r²SCAN without spin–orbit coupling or phonons, as the bare bands' conductivity masses, averaged over each edge's carriers at 300 K", "program": "The DFT code and BoltzTraP2 26.3.1"}, "notes": ["A carrier's mass is the harmonic mean over directions.", "The distance to the next band is the least at one k-point, among the states within 0.1 eV of the edge.", "Coordinates of k are in the reciprocal axes of the conventional cell.", "The remaining notes are on the crystal's structure and ground state.", "The gap in r²SCAN is typically 20 to 30% too narrow, by our tests."], "caution": "Some of these results are doubtful; see the notes after them.", "structure": {"cell": {"a": 11.363, "b": 6.35, "c": 5.335, "beta": 110.64}, "sites": [["Ca", "4i", 0.2803, 0, 0.8452], ["Sn", "2a", 0, 0, 0], ["Sn", "4h", 0, 0.2619, 0.5], ["O", "4i", 0.1013, 0, 0.4138], ["O", "4i", 0.3919, 0, 0.5581], ["O", "8j", 0.1089, 0.2206, 0.8974]], "relaxed_in": "r²SCAN", "starting_structure": "a calculated one from the Materials Project"}, "values": {"electron_mass_mₑ": 0.38, "electron_masses_by_direction_mₑ": {"along b": 0.33, "at 5° from c": 0.38, "at 5° from the normal to the bc plane": 0.44}, "electron_density_of_states_mass_mₑ": 0.38, "effective_density_of_conduction_states_at_300_K_per_cm3": 5.8e+18, "conduction_bottom_at": "Γ", "distance_to_the_next_conduction_band_eV": 3.26, "hole_mass_mₑ": 6.5, "hole_masses_by_direction_mₑ": {"along b": 3.4, "at 23° from a": 8.4, "at 23° from the normal to the ab plane": 22}, "hole_density_of_states_mass_mₑ": 14, "effective_density_of_valence_states_at_300_K_per_cm3": 1.3e+21, "valence_top_at": "near k = (0.05, 0.53, 0.19)", "distance_to_the_next_valence_band_eV": 0.0}, "ground_state": {"method": "r²SCAN", "program": "dft", "energy_above_hull_meV_per_atom": 17, "magnetic_order": "none"}, "notes_on_the_results": {"on_the_method": {"known_error": "We have no test on bands as narrow as its holes', whose masses depend strongly on the functional, and whose real carriers often hop as small polarons, while in our tests the electrons' masses of 12 semiconductors were 8% off HSE06's."}}, "run_times": {"this_property": ["r²SCAN single point with band energies, 5 runs (13 atoms, 60 k-points): from 4 s (bands at 94 k-points) to 17 s (bands at 320 k-points) on 16 vCPUs (AMD EPYC), summing to 48 s.", "r²SCAN single point with band energies (13 atoms, 60 k-points, bands at 1 k-point): 5 s on 4 vCPUs (AMD EPYC).", "BoltzTraP2, band interpolation and Boltzmann transport (13 atoms, 6 bands, 600 irreducible k-points): 8 s on 4 vCPUs (Intel Xeon).", "Together these used 14 vCPU-minutes."]}}